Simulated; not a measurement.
{"formula": "Cr2O2BrF", "space_group": "Pmm2", "property": "relaxed structure and formation energy", "method": {"name": "r²SCAN+U+rVV10 (U = 1 eV on Cr)", "program": "dft", "known_error": "On oxides and halides with a U in our tests, it missed measured formation enthalpies by 0.03 eV per atom and volumes by 2% on average. Its competing phases and elements may have used any of our builds. Put on one zero, their energies agreed within 0.13 meV per atom in nine of ten, but about one magnetic run in fifty ended in another state."}, "notes": ["The hull is built from a list of measured and predicted phases of these elements, in the same method. Most of those were relaxed by a learned potential and then loosely by DFT, which in a few left the potential's cell as it was.", "The energies of the metals with a U, and of O₂, F₂ and Cl₂, each have a shift that is fitted to measured formation enthalpies.", "In our tests on fluorides of Cr and Co, the method favoured the metal's higher valence by about 0.2 eV per metal atom, which bears on the energy above the hull.", "A label such as Cr1 counts that element's sites, in the structure's order.", "Our list of phases has no other structure of this formula, so none was compared.", "In our tests on oxides, the gap in r²SCAN with a U missed measured ones by 0.5 eV on average, and was about as often too wide as too narrow.", "r²SCAN+U+rVV10 can choose the wrong magnetic order, or give one to a crystal that really has none."], "caution": "Some of these results are doubtful; see the notes after them.", "values": {"formation_energy_eV_per_atom": -2.141, "energy_above_hull_meV_per_atom": 83, "band_gap_eV": 1.94, "gap_is_direct": false, "least_direct_gap_eV": 2.01, "density_g_per_cm3": 4.61, "volume_Å3_per_atom": 14.12, "magnetic_order": "ferromagnetic", "kind_of_order_is_decided_in_this_method": false, "net_moment_μB_per_formula_unit": 6.0, "dimensions_of_bonding": 2, "is_polar": true, "nearest_neighbours_Å": {"Cr–F": 1.97, "Cr–O": 1.98, "Cr–Br": 2.44}, "neighbours": {"Cr1": "2 F at 1.97 Å and 4 O (2 at 1.98 and 2 at 2.02 Å) [CrF₂O₄ octahedron, angles 77 to 105°]", "Cr2": "4 O (2 at 1.98 and 2 at 2.03 Å) and 2 Br at 2.44 Å [CrO₄Br₂ octahedron, angles 80 to 101°]", "O1": "4 Cr (2 at 1.98 and 2 at 2.03 Å)", "O2": "4 Cr (2 at 1.98 and 2 at 2.02 Å)", "Br": "2 Cr at 2.44 Å (80° apart)", "F": "2 Cr at 1.97 Å (105° apart)"}, "shortest_distances_of_other_pairs_Å": {"Cr–Cr": 3.01}, "lowest_mixture_of_other_formulas": [{"formula": "Cr2O3", "space_group": "R-3c", "share_of_atoms": 0.556, "formation_energy_eV_per_atom": -2.386, "structure_is_from": "the Materials Project"}, {"formula": "CrBr3", "space_group": "R-3", "share_of_atoms": 0.222, "formation_energy_eV_per_atom": -0.996, "structure_is_from": "the Materials Project"}, {"formula": "CrF3", "space_group": "R-3c", "share_of_atoms": 0.222, "formation_energy_eV_per_atom": -3.045, "structure_is_from": "the Materials Project"}], "energy_above_that_mixture_meV_per_atom": 83}, "structure": {"cell": {"a": 3.129, "b": 3.87, "c": 6.993}, "sites": [["Cr", "1a", 0, 0, 0], ["Cr", "1d", 0.5, 0.5, 0.2413], ["O", "1b", 0, 0.5, 0.0573], ["O", "1c", 0.5, 0, 0.1827], ["Br", "1b", 0, 0.5, 0.5095], ["F", "1c", 0.5, 0, 0.8287]], "relaxed_in": "r²SCAN+U+rVV10 (U = 1 eV on Cr)", "before_relaxation": {"source": "a calculated one from the Open Quantum Materials Database", "space_group": "Pmm2", "cell": {"a": 3.153, "b": 3.908, "c": 7.005}, "sites": [["Cr", "1a", 0, 0, 0], ["Cr", "1d", 0.5, 0.5, 0.2459], ["O", "1b", 0, 0.5, 0.0584], ["O", "1c", 0.5, 0, 0.1856], ["Br", "1b", 0, 0.5, 0.5154], ["F", "1c", 0.5, 0, 0.825]]}}, "notes_on_the_results": {"notes": ["DFT reaches this structure both by itself and after a learned potential has taken the relaxation's first steps. No distortion of lower symmetry was looked for, except any that an order of spins or orbitals brings, so the crystal may be unstable against one.", "Through its 4 O and 2 F, Cr1 shares edges with 6 Cr, and corners with 2 Cr (Cr–O–Cr 157°). Through its 4 O and 2 Br, Cr2 shares edges with 6 Cr, and corners with 2 Cr (Cr–O–Cr 156°).", "The strongest bonds, judged by their lengths, form layers, and the shortest contact between those is Br–F at 3.34 Å.", "The formation energy is relative to Cr's fitted energy, O₂'s fitted energy, solid Br₂ and F₂'s fitted energy.", "The magnetic order is undecided, since the lowest states are too close to rank with confidence.", "The gap depends on the order: in r²SCAN+U+rVV10 and on the same k-points, another state, with opposed spins and no net moment, has a gap that is 0.06 eV wider.", "Occupations of the d shells' natural orbitals, out of 1 for each spin, with U = 1 eV on Cr: Cr1, majority 0.98 × 3, 0.31, 0.29 and minority 0.22, 0.20, 0.09, 0.08, 0.07; Cr2, majority 0.99, 0.98 × 2, 0.38, 0.32 and minority 0.26, 0.23, 0.09 × 3.", "The band gap is indirect, from the zone-boundary point k = (0, 0, 0.5) to a point near k = (0.3, 0, 0.5). Both edges of the gap belong to the majority spin. The least direct gap within one spin lies at the zone-boundary point k = (0, 0, 0.5). Here k is in the reciprocal axes of the conventional cell."]}, "run_times": {"relaxation_and_ground_state": ["The learned potential PET-OMat, first guess at the structure, which DFT may not use (6 atoms): 15 s on 4 vCPUs (AMD EPYC).", "r²SCAN+U+rVV10 single point, 20 runs: from 6 s (6 atoms, 108 k-points, light settings) to 25 s (12 atoms, 64 k-points, spin-polarised, light settings) on 4 vCPUs (Intel Xeon), summing to 4.2 min.", "r²SCAN+U+rVV10 single point, 3 runs (24 atoms, spin-polarised, light settings): from 11 s (24 k-points) to 17 s (36 k-points) on 16 vCPUs (Intel Xeon), summing to 41 s.", "r²SCAN+U+rVV10 relaxation, 3 runs (6 atoms, spin-polarised): from 13 s (108 k-points, 2 steps) to 48 s (80 k-points, 8 steps) on 4 vCPUs (Intel Xeon), summing to 83 s.", "r²SCAN+U+rVV10 relaxation, 5 runs (spin-polarised): from 8 s (12 atoms, 240 k-points, 2 steps) to 50 s (24 atoms, 120 k-points, 2 steps) on 16 vCPUs, summing to 2.2 min.", "r²SCAN+U+rVV10 single point with band energies (6 atoms, 480 k-points, bands at 152 k-points, spin-polarised): 8 s on 16 vCPUs (AMD EPYC).", "r²SCAN+U+rVV10 single point with band energies (6 atoms, 480 k-points, bands at 33 k-points, spin-polarised): 25 s on 4 vCPUs (Intel Xeon).", "Together these used 73 vCPU-minutes."]}}